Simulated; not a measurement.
{"material": "amorphous Sn₅₂Ga₄₀Al₈ oxide", "family": "amorphous oxide semiconductors", "design": {"base": "Sn", "second": "Ga", "second_percent": 40, "third": "Al", "third_percent": 8, "fourth": null, "fourth_percent": 0}, "nominal_atomic_percent": {"Al": 2.9, "Ga": 14.49, "O": 63.77, "Sn": 18.84}, "method": "One cell of this glass, which learned potentials quenched from the melt and DFT then relaxed. One cell's values scatter about the glass's. Springs kept the hot anions from pairing. So fast a quench leaves more disorder than a real glass has, and the composition may really crystallise or unmix. VASP then calculated the cells in r²SCAN+rVV10 at one k-point, without spin. A cell counts as relaxed if no force is over 0.15 eV/Å. A learned potential proposes how the ions follow a strain or a field, and directions in which it slides are pinned. That can leave one cell's modulus a fifth too high. The moduli are Voigt's averages, an upper bound. Neighbours are counted within 1.32 times the cation's usual distance to its three nearest anions, and their means are over the cations. The mean bond length averages each kind of bond's median. The formation energy is from the elements' crystals and molecules, whose runs had their own cutoff and k-meshes, with no correction. The electrons' responses are plain r²SCAN's. ε∞ is from our DFT code, by perturbation theory on a 3×3×3 mesh, with the cells as VASP had relaxed them. The ions' part of κ is VASP's, with Born charges from a finite field at one k-point. The spectrum is VASP's, of independent electrons on a 3×3×3 mesh, with the empty bands raised by HSE06's shift. Tauc's line is fitted where α is 30,000 to 200,000 per cm, and no gap is given where it ends well below the cells' lowest transitions. The index is at 633 nm, from our DFT code's ε∞, with that spectrum's dispersion.", "check_against_measurements": {"summary": "Against measurements on dense films and bulk glasses of oxides and oxynitrides, this method's mean error, and its root-mean-square error in a change, were: density 1% low and 5% (45 cases); Young's modulus 18% low and 21% (29 cases); index 1% high and 3% (34 cases); dielectric constant κ 3% low and 37% (76 cases); Tauc gap 13% low and 23% (31 cases, and 1 with no value). Over amorphous materials of all sorts, they were 1% high and 2% for 50 bond lengths, and 1% high and 13% for 53 coordination numbers. No formation energy or thermal conductivity was compared. Those cases had ε∞ from VASP's finite field at one k-point, so the index and κ with our DFT code's ε∞ haven't been compared with measurements.", "properties": {"density": {"bar": "met", "least_change_taken_as_resolved": "12%"}, "Young's modulus": {"bar": "missed, with an error in a change of 21% (23% among films), against a bar of 11% and 64% for predicting no change", "least_change_taken_as_resolved": "26%"}, "refractive index": {"bar": "missed, with an error in a change of 4.1% among films, against a bar of 3.5% and 19% for predicting no change", "least_change_taken_as_resolved": "7%"}, "dielectric constant κ": {"bar": "missed, with an error in a change of 37% (45% among films), against a bar of 15% and 90% for predicting no change", "least_change_taken_as_resolved": "57%"}, "mean bond length": {"bar": "missed, with an error in a change of 2.7% among films, against a bar of 2% and 22% for predicting no change", "least_change_taken_as_resolved": "4%"}, "mean coordination number": {"bar": "missed, with an error in a change of 13% (15% among films), against a bar of 10% and 69% for predicting no change", "least_change_taken_as_resolved": "17%"}}}, "atoms_in_the_cell": {"Al": 3, "Ga": 15, "O": 65, "Sn": 19}, "density_g_per_cm3": 5.796, "youngs_modulus_gpa": 133.825, "mean_coordination": 5.324, "mean_bond_length_angstrom": 1.988, "formation_energy_ev_per_atom": -1.931, "static_dielectric_constant": 11.966, "refractive_index": 2.009, "bulk_modulus_gpa": 112.552, "shear_modulus_gpa": 51.399, "electronic_dielectric_constant": 3.879, "hse06_gap_between_levels_at_gamma_ev": 2.582, "failures": [], "structure_from_the_learned_potential": {"cubic_cell_side_angstrom": 10.836, "positions_angstrom": {"Al": [[7.444, 0.75, 5.325], [8.999, 1.136, 8.113], [3.039, 1.496, 3.27]], "Ga": [[7.483, 8.316, 1.782], [5.568, 9.575, 3.277], [6.722, 3.642, 5.195], [7.781, 5.151, 1.399], [8.126, 4.277, 8.524], [0.187, 3.818, 8.016], [6.361, 1.584, 2.88], [9.157, 5.702, 4.316], [10.502, 7.243, 1.327], [6.552, 6.618, 4.549], [0.643, 1.555, 0.855], [1.424, 7.857, 9.178], [10.592, 4.813, 10.476], [5.786, 3.688, 10.269], [10.547, 0.046, 5.569]], "O": [[4.446, 10.242, 10.483], [8.556, 3.418, 2.03], [10.431, 2.937, 10.587], [4.161, 9.284, 6.428], [6.117, 0.178, 4.257], [1.869, 1.306, 10.274], [3.775, 9.216, 3.503], [9.23, 8.769, 1.359], [8.18, 1.408, 3.846], [4.393, 4.75, 9.597], [2.024, 7.944, 4.974], [5.73, 3.237, 3.649], [0.124, 8.217, 10.458], [8.527, 3.925, 5.083], [5.958, 5.161, 5.846], [8.767, 0.461, 6.472], [2.814, 7.093, 9.923], [8.145, 6.714, 5.642], [1.191, 10.48, 6.647], [10.549, 4.58, 3.718], [8.802, 8.066, 8.53], [3.759, 6.276, 1.523], [1.097, 2.188, 7.645], [7.712, 3.864, 10.326], [9.405, 5.839, 0.615], [3.863, 3.224, 6.81], [5.952, 0.078, 8.328], [2.287, 9.48, 8.953], [3.465, 0.694, 7.963], [9.794, 9.085, 5.551], [7.5, 5.603, 3.237], [2.259, 5.678, 3.951], [4.813, 6.342, 3.814], [3.129, 3.798, 1.482], [9.25, 2.866, 7.885], [9.794, 5.176, 8.646], [7.611, 9.407, 10.178], [2.144, 0.833, 1.879], [6.0, 4.398, 1.154], [6.811, 8.237, 3.592], [1.333, 4.593, 9.442], [9.914, 0.548, 0.751], [1.103, 4.338, 6.412], [1.027, 5.469, 1.069], [6.152, 3.421, 8.285], [0.847, 10.172, 4.132], [6.254, 9.707, 1.561], [0.724, 7.318, 7.568], [3.488, 6.262, 7.006], [9.668, 7.117, 3.09], [10.678, 6.559, 5.383], [5.024, 1.966, 10.229], [0.086, 1.858, 5.095], [3.072, 0.948, 4.96], [0.342, 2.598, 2.335], [10.292, 0.028, 8.831], [7.991, 1.16, 9.589], [6.479, 2.007, 6.116], [6.892, 5.755, 8.432], [5.362, 7.985, 8.767], [4.54, 1.264, 2.308], [2.567, 3.091, 3.939], [7.047, 6.917, 0.594], [1.219, 7.93, 2.341], [7.012, 1.35, 1.149]], "Sn": [[1.411, 4.302, 2.716], [7.099, 7.484, 9.471], [4.94, 5.1, 7.606], [0.109, 8.296, 4.045], [6.373, 0.11, 10.466], [4.287, 9.582, 8.387], [1.775, 6.196, 6.066], [2.797, 5.349, 10.716], [1.491, 0.425, 8.478], [3.055, 7.354, 3.077], [4.704, 4.723, 2.586], [2.048, 2.595, 5.879], [9.603, 9.703, 10.426], [9.633, 2.797, 3.747], [8.662, 2.248, 0.394], [2.658, 9.855, 5.323], [5.097, 1.809, 7.641], [9.595, 7.503, 6.848], [3.585, 1.01, 0.476]]}}, "structure_relaxed_by_dft": {"cubic_cell_side_angstrom": 10.82, "positions_angstrom": {"Al": [[7.426, 0.74, 5.325], [8.988, 1.136, 8.107], [3.041, 1.484, 3.26]], "Ga": [[7.488, 8.296, 1.812], [5.545, 9.569, 3.268], [6.716, 3.64, 5.192], [7.767, 5.14, 1.401], [8.106, 4.271, 8.494], [0.187, 3.821, 7.983], [6.362, 1.583, 2.882], [9.138, 5.691, 4.319], [10.491, 7.234, 1.32], [6.533, 6.612, 4.561], [0.648, 1.542, 0.854], [1.44, 7.845, 9.164], [10.571, 4.818, 10.441], [5.788, 3.686, 10.256], [10.518, 0.045, 5.567]], "O": [[4.439, 10.228, 10.472], [8.548, 3.411, 2.035], [10.427, 2.939, 10.573], [4.148, 9.257, 6.413], [6.103, 0.174, 4.263], [1.878, 1.32, 10.249], [3.747, 9.213, 3.483], [9.227, 8.771, 1.358], [8.172, 1.403, 3.851], [4.38, 4.73, 9.575], [2.011, 7.934, 4.959], [5.716, 3.232, 3.649], [0.136, 8.202, 10.439], [8.526, 3.916, 5.092], [5.946, 5.16, 5.848], [8.752, 0.457, 6.468], [2.837, 7.09, 9.922], [8.122, 6.696, 5.665], [1.187, 10.462, 6.639], [10.533, 4.578, 3.696], [8.795, 8.052, 8.539], [3.754, 6.258, 1.519], [1.113, 2.192, 7.63], [7.717, 3.87, 10.318], [9.386, 5.838, 0.606], [3.869, 3.232, 6.803], [5.953, 0.074, 8.316], [2.292, 9.477, 8.943], [3.466, 0.697, 7.929], [9.776, 9.055, 5.574], [7.471, 5.585, 3.245], [2.25, 5.666, 3.935], [4.787, 6.339, 3.819], [3.12, 3.771, 1.446], [9.248, 2.86, 7.872], [9.769, 5.202, 8.586], [7.6, 9.4, 10.164], [2.143, 0.801, 1.879], [5.981, 4.387, 1.16], [6.794, 8.231, 3.609], [1.331, 4.604, 9.403], [9.9, 0.54, 0.743], [1.109, 4.337, 6.382], [1.026, 5.463, 1.056], [6.162, 3.418, 8.273], [0.819, 10.164, 4.115], [6.253, 9.697, 1.558], [0.736, 7.305, 7.554], [3.472, 6.261, 7.003], [9.618, 7.117, 3.084], [10.659, 6.541, 5.369], [5.016, 1.965, 10.206], [0.095, 1.859, 5.091], [3.068, 0.942, 4.948], [0.347, 2.579, 2.34], [10.283, 0.036, 8.821], [7.978, 1.164, 9.576], [6.465, 1.999, 6.109], [6.866, 5.753, 8.437], [5.37, 7.973, 8.732], [4.539, 1.257, 2.301], [2.583, 3.09, 3.917], [7.028, 6.902, 0.614], [1.21, 7.914, 2.342], [7.007, 1.356, 1.147]], "Sn": [[1.404, 4.291, 2.696], [7.089, 7.473, 9.478], [4.927, 5.105, 7.6], [0.085, 8.288, 4.039], [6.364, 0.11, 10.462], [4.287, 9.57, 8.372], [1.77, 6.194, 6.047], [2.796, 5.335, 10.695], [1.496, 0.431, 8.462], [3.044, 7.344, 3.065], [4.687, 4.708, 2.595], [2.064, 2.598, 5.865], [9.591, 9.681, 10.4], [9.63, 2.79, 3.75], [8.658, 2.246, 0.394], [2.644, 9.839, 5.314], [5.098, 1.81, 7.638], [9.585, 7.457, 6.863], [3.582, 1.016, 0.474]]}}, "run_times": ["r²SCAN response to a field in our DFT code, 4 runs (97 to 102 atoms): 28 to 34 s each on one H100."]}